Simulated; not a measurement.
{"series": "added X (13.5 per nm², or 2 for each (1×1) cell of the unreconstructed face), on bare Si(100), with buckled dimers (p(2×2))", "what_changes": "the halogen X", "about": "These values are gathered from the members' own records, and the series may have further members that aren't given here. A pair of members is compared in the methods that have both. The methods disagree on it if two put it in opposite orders, each by more than any stated margin, and it's otherwise too close to tell if one is within that margin. Signs are counted likewise. A percentage is null where the mean size is within the margin. Agreement between methods doesn't show that they're right.", "quantities": [{"quantity": "the mean energy of 1/2 X₂(g) → X(surface), in eV", "methods_and_checks": ["r²SCAN+rVV10, on the lowest structures that a search on learned potentials and DFT's relaxations found. A mean or a change counts from the starting surface. RPBE, rev-vdW-DF2 and HSE06 are single points on the r²SCAN+rVV10 structures and lattice, and of those only rev-vdW-DF2 has dispersion. The cell keeps the untreated lattice, so a modified layer can be strained. Energies have no zero-point, thermal or spin–orbit terms, and none is a barrier. Against measurements, r²SCAN+rVV10 overbound atoms on metals by a mean 12% of their bonds (28% for halogens), where RPBE erred by 5%, and its shifts of levels were off by 38%. Both missed our marks. No binding energy was checked on a semiconductor."], "members": [{"member": "F", "note": "Back bonds broken in the cell: 7. Added atoms that lie beneath a neighbour: 0. Atoms other than H, N, O, S and halogens that lie over 1.2 Å from the starting places that they best match: 3 Si (up to 5.0 Å; 1 lifted by over 1.5 Å, and at most 3.1). New bonds among the surface's own atoms: 3 Si–Si.", "r²SCAN+rVV10": -4.55, "RPBE": -4.05, "rev-vdW-DF2": -4.28, "HSE06": -4.42}, {"member": "Cl", "note": "Back bonds broken in the cell: 8. Added atoms that lie beneath a neighbour: 0. Atoms other than H, N, O, S and halogens that lie over 1.2 Å from the starting places that they best match: 3 Si (up to 5.2 Å; 3 lifted by over 1.5 Å, and at most 3.6). New bonds among the surface's own atoms: 4 Si–Si.", "r²SCAN+rVV10": -2.22, "RPBE": -1.74, "rev-vdW-DF2": -2.03, "HSE06": -2.0}, {"member": "Br", "note": "Back bonds broken in the cell: 9. Added atoms that lie beneath a neighbour: 0. Atoms other than H, N, O, S and halogens that lie over 1.2 Å from the starting places that they best match: 3 Si (up to 5.2 Å; 3 lifted by over 1.5 Å, and at most 3.8). New bonds among the surface's own atoms: 5 Si–Si.", "r²SCAN+rVV10": -1.76, "RPBE": -1.21, "rev-vdW-DF2": -1.59, "HSE06": -1.51}, {"member": "I", "note": "Back bonds broken in the cell: 9. Added atoms that lie beneath a neighbour: 0. Atoms other than H, N, O, S and halogens that lie over 1.2 Å from the starting places that they best match: 3 Si (up to 6.0 Å; 3 lifted by over 1.5 Å, and at most 5.4). New bonds among the surface's own atoms: 4 Si–Si. Of the added I, two lie only 3.26 Å apart, against 2.67 in I₂(g). That is beyond our limit for a bond, and they may be partly bonded or only crowded. DFT also reached a lower structure, which doesn't count, as Si₂I₅ had come off it. The lowest that doesn't count lies 0.55 eV a cell below this one (3% of the first reaction's size).", "r²SCAN+rVV10": -1.1, "RPBE": -0.53, "rev-vdW-DF2": -1.0, "HSE06": -0.82}], "agreement": {"margin": 0.03, "all methods": {"on_each_member's_sign": {"agree": 4, "disagree": 0}, "on_each_pair's_order": {"agree": 6, "disagree": 0}}, "RPBE against r²SCAN+rVV10": {"on_each_member's_sign": {"agree": 4, "disagree": 0}, "on_each_pair's_order": {"agree": 6, "disagree": 0}, "mean_difference": 0.525, "mean_absolute_difference_as_percent_of_the_mean_size": 21.8, "mean_absolute_difference_in_changes_between_members_as_percent_of_their_mean_size": 3.0}, "rev-vdW-DF2 against r²SCAN+rVV10": {"on_each_member's_sign": {"agree": 4, "disagree": 0}, "on_each_pair's_order": {"agree": 6, "disagree": 0}, "mean_difference": 0.182, "mean_absolute_difference_as_percent_of_the_mean_size": 7.6, "mean_absolute_difference_in_changes_between_members_as_percent_of_their_mean_size": 4.9}, "HSE06 against r²SCAN+rVV10": {"on_each_member's_sign": {"agree": 4, "disagree": 0}, "on_each_pair's_order": {"agree": 6, "disagree": 0}, "mean_difference": 0.22, "mean_absolute_difference_as_percent_of_the_mean_size": 9.1, "mean_absolute_difference_in_changes_between_members_as_percent_of_their_mean_size": 4.4}}}, {"quantity": "the rise of the vacuum level over the slab's inside, in eV", "methods_and_checks": ["r²SCAN+rVV10, on the lowest structures that a search on learned potentials and DFT's relaxations found. A mean or a change counts from the starting surface. RPBE, rev-vdW-DF2 and HSE06 are single points on the r²SCAN+rVV10 structures and lattice, and of those only rev-vdW-DF2 has dispersion. The cell keeps the untreated lattice, so a modified layer can be strained. Energies have no zero-point, thermal or spin–orbit terms, and none is a barrier. Against measurements, r²SCAN+rVV10 overbound atoms on metals by a mean 12% of their bonds (28% for halogens), where RPBE erred by 5%, and its shifts of levels were off by 38%. Both missed our marks. No binding energy was checked on a semiconductor. A rebuilt layer's shift of levels depends on the structure that its search ended in, which all the methods share. In 76 such layers a second search moved it by a mean 22% (0.24 eV) in r²SCAN+rVV10, and by up to 2 eV, with a change of sign. It moved 78 plain overlayers' shifts by a mean 4%, and seven of those by 0.05 to 0.5 eV."], "members": [{"member": "F", "r²SCAN+rVV10": 1.07, "RPBE": 1.06, "rev-vdW-DF2": 1.13, "HSE06": 1.22}, {"member": "Cl", "r²SCAN+rVV10": 0.69, "RPBE": 0.71, "rev-vdW-DF2": 0.73, "HSE06": 0.8}, {"member": "Br", "r²SCAN+rVV10": 0.55, "RPBE": 0.53, "rev-vdW-DF2": 0.57, "HSE06": 0.64}, {"member": "I", "r²SCAN+rVV10": 0.13, "RPBE": 0.13, "rev-vdW-DF2": 0.19, "HSE06": 0.16}], "agreement": {"margin": 0.03, "all methods": {"on_each_member's_sign": {"agree": 4, "disagree": 0}, "on_each_pair's_order": {"agree": 6, "disagree": 0}}, "RPBE against r²SCAN+rVV10": {"on_each_member's_sign": {"agree": 4, "disagree": 0}, "on_each_pair's_order": {"agree": 6, "disagree": 0}, "mean_difference": -0.0025, "mean_absolute_difference_as_percent_of_the_mean_size": 2.0, "mean_absolute_difference_in_changes_between_members_as_percent_of_their_mean_size": 4.4}, "rev-vdW-DF2 against r²SCAN+rVV10": {"on_each_member's_sign": {"agree": 4, "disagree": 0}, "on_each_pair's_order": {"agree": 6, "disagree": 0}, "mean_difference": 0.045, "mean_absolute_difference_as_percent_of_the_mean_size": 7.4, "mean_absolute_difference_in_changes_between_members_as_percent_of_their_mean_size": 4.7}, "HSE06 against r²SCAN+rVV10": {"on_each_member's_sign": {"agree": 4, "disagree": 0}, "on_each_pair's_order": {"agree": 6, "disagree": 0}, "mean_difference": 0.095, "mean_absolute_difference_as_percent_of_the_mean_size": 15.6, "mean_absolute_difference_in_changes_between_members_as_percent_of_their_mean_size": 12.8}}}, {"quantity": "the energy to take off SiX₃(g), in eV", "methods_and_checks": ["r²SCAN+rVV10. Each value is one local removal from the lowest structure that a search found, with ligands from within 5 Å. What stays behind was only relaxed, so a value is an upper bound, and can jump by several eV between members with the atom that was within reach and how well its hole heals. All the methods share those structures, so their agreement doesn't make such a jump a trend in etching. None has been checked against a measurement. RPBE, rev-vdW-DF2 and HSE06 are single points on the r²SCAN+rVV10 structures and lattice, and of those only rev-vdW-DF2 has dispersion. The cell keeps the untreated lattice, so a modified layer can be strained. Energies have no zero-point, thermal or spin–orbit terms, and none is a barrier."], "members": [{"member": "F", "note": "Bonds cut: 1 Si–Si. It had 3 of its 3 ligands already.", "r²SCAN+rVV10": 2.86, "RPBE": 2.32, "rev-vdW-DF2": 2.68, "HSE06": 2.71}, {"member": "Cl", "note": "Bonds cut: 1 Si–Si. It had 3 of its 3 ligands already.", "r²SCAN+rVV10": 2.33, "RPBE": 1.25, "rev-vdW-DF2": 2.36, "HSE06": 1.84}, {"member": "Br", "note": "Bonds cut: 1 Si–Si. It had 3 of its 3 ligands already.", "r²SCAN+rVV10": 2.48, "RPBE": 0.8, "rev-vdW-DF2": 2.38, "HSE06": 1.67}, {"member": "I", "note": "Bonds cut: 1 Si–Si. It had 3 of its 3 ligands already.", "r²SCAN+rVV10": 1.85, "RPBE": 0.27, "rev-vdW-DF2": 1.77, "HSE06": 1.06}], "agreement": {"margin": 0.03, "all methods": {"on_each_member's_sign": {"agree": 4, "disagree": 0}, "on_each_pair's_order": {"agree": 5, "disagree": 1}}, "RPBE against r²SCAN+rVV10": {"on_each_member's_sign": {"agree": 4, "disagree": 0}, "on_each_pair's_order": {"agree": 5, "disagree": 1}, "mean_difference": -1.22, "mean_absolute_difference_as_percent_of_the_mean_size": 51.3, "mean_absolute_difference_in_changes_between_members_as_percent_of_their_mean_size": 123.3}, "rev-vdW-DF2 against r²SCAN+rVV10": {"on_each_member's_sign": {"agree": 4, "disagree": 0}, "on_each_pair's_order": {"agree": 5, "disagree": 0, "too_close_to_tell": 1}, "mean_difference": -0.0825, "mean_absolute_difference_as_percent_of_the_mean_size": 4.1, "mean_absolute_difference_in_changes_between_members_as_percent_of_their_mean_size": 20.4}, "HSE06 against r²SCAN+rVV10": {"on_each_member's_sign": {"agree": 4, "disagree": 0}, "on_each_pair's_order": {"agree": 5, "disagree": 1}, "mean_difference": -0.56, "mean_absolute_difference_as_percent_of_the_mean_size": 23.5, "mean_absolute_difference_in_changes_between_members_as_percent_of_their_mean_size": 71.7}}}, {"quantity": "the energy to take off SiX₂(g), in eV", "methods_and_checks": ["r²SCAN+rVV10. Each value is one local removal from the lowest structure that a search found, with ligands from within 5 Å. What stays behind was only relaxed, so a value is an upper bound, and can jump by several eV between members with the atom that was within reach and how well its hole heals. All the methods share those structures, so their agreement doesn't make such a jump a trend in etching. None has been checked against a measurement. RPBE, rev-vdW-DF2 and HSE06 are single points on the r²SCAN+rVV10 structures and lattice, and of those only rev-vdW-DF2 has dispersion. The cell keeps the untreated lattice, so a modified layer can be strained. Energies have no zero-point, thermal or spin–orbit terms, and none is a barrier."], "members": [{"member": "F", "note": "Bonds cut: 1 Si–Si and 1 Si–F. It had 2 of its 2 ligands already.", "r²SCAN+rVV10": 2.26, "RPBE": 1.53, "rev-vdW-DF2": 1.81, "HSE06": 1.95}, {"member": "Cl", "note": "Bonds cut: 1 Si–Si and 1 Si–Cl. It had 2 of its 2 ligands already.", "r²SCAN+rVV10": 1.81, "RPBE": 0.87, "rev-vdW-DF2": 1.52, "HSE06": 1.32}, {"member": "Br", "note": "Bonds cut: 1 Si–Si and 1 Si–Br. It had 2 of its 2 ligands already.", "r²SCAN+rVV10": 1.76, "RPBE": 0.35, "rev-vdW-DF2": 1.47, "HSE06": 1.03}, {"member": "I", "note": "Bonds cut: 1 Si–I and 1 Si–Si. It had 2 of its 2 ligands already.", "r²SCAN+rVV10": 1.92, "RPBE": 0.31, "rev-vdW-DF2": 1.68, "HSE06": 1.04}], "agreement": {"margin": 0.03, "all methods": {"on_each_member's_sign": {"agree": 4, "disagree": 0}, "on_each_pair's_order": {"agree": 4, "disagree": 2}}, "RPBE against r²SCAN+rVV10": {"on_each_member's_sign": {"agree": 4, "disagree": 0}, "on_each_pair's_order": {"agree": 4, "disagree": 2}, "mean_difference": -1.17, "mean_absolute_difference_as_percent_of_the_mean_size": 60.5, "mean_absolute_difference_in_changes_between_members_as_percent_of_their_mean_size": 193.2}, "rev-vdW-DF2 against r²SCAN+rVV10": {"on_each_member's_sign": {"agree": 4, "disagree": 0}, "on_each_pair's_order": {"agree": 6, "disagree": 0}, "mean_difference": -0.317, "mean_absolute_difference_as_percent_of_the_mean_size": 16.4, "mean_absolute_difference_in_changes_between_members_as_percent_of_their_mean_size": 39.1}, "HSE06 against r²SCAN+rVV10": {"on_each_member's_sign": {"agree": 4, "disagree": 0}, "on_each_pair's_order": {"agree": 4, "disagree": 1, "too_close_to_tell": 1}, "mean_difference": -0.602, "mean_absolute_difference_as_percent_of_the_mean_size": 31.1, "mean_absolute_difference_in_changes_between_members_as_percent_of_their_mean_size": 121.1}}}, {"quantity": "the energy to take off SiX₄(g), in eV", "methods_and_checks": ["r²SCAN+rVV10. Each value is one local removal from the lowest structure that a search found, with ligands from within 5 Å. What stays behind was only relaxed, so a value is an upper bound, and can jump by several eV between members with the atom that was within reach and how well its hole heals. All the methods share those structures, so their agreement doesn't make such a jump a trend in etching. None has been checked against a measurement. RPBE, rev-vdW-DF2 and HSE06 are single points on the r²SCAN+rVV10 structures and lattice, and of those only rev-vdW-DF2 has dispersion. The cell keeps the untreated lattice, so a modified layer can be strained. Energies have no zero-point, thermal or spin–orbit terms, and none is a barrier."], "members": [{"member": "F", "note": "Bonds cut: 1 Si–Si and 1 Si–F. It had 3 of its 4 ligands, and took 1 from other atoms. With the rest in its lowest known form it would be 1.27 eV in r²SCAN+rVV10.", "r²SCAN+rVV10": 1.51, "RPBE": 0.89, "rev-vdW-DF2": 1.28, "HSE06": 1.23}, {"member": "Cl", "note": "Bonds cut: 1 Si–Si and 1 Si–Cl. It had 3 of its 4 ligands, and took 1 from other atoms.", "r²SCAN+rVV10": 1.67, "RPBE": 0.39, "rev-vdW-DF2": 1.42, "HSE06": 0.95}, {"member": "Br", "note": "Bonds cut: 1 Si–Si and 1 Si–Br. It had 3 of its 4 ligands, and took 1 from other atoms.", "r²SCAN+rVV10": 1.32, "RPBE": -0.49, "rev-vdW-DF2": 1.16, "HSE06": 0.39}, {"member": "I", "note": "Bonds cut: 1 Si–Si and 1 Si–I. It had 3 of its 4 ligands, and took 1 from other atoms.", "r²SCAN+rVV10": 0.65, "RPBE": -1.22, "rev-vdW-DF2": 0.56, "HSE06": -0.43}], "agreement": {"margin": 0.03, "all methods": {"on_each_member's_sign": {"agree": 2, "disagree": 2}, "on_each_pair's_order": {"agree": 5, "disagree": 1}}, "RPBE against r²SCAN+rVV10": {"on_each_member's_sign": {"agree": 2, "disagree": 2}, "on_each_pair's_order": {"agree": 5, "disagree": 1}, "mean_difference": -1.4, "mean_absolute_difference_as_percent_of_the_mean_size": 108.3, "mean_absolute_difference_in_changes_between_members_as_percent_of_their_mean_size": 131.7}, "rev-vdW-DF2 against r²SCAN+rVV10": {"on_each_member's_sign": {"agree": 4, "disagree": 0}, "on_each_pair's_order": {"agree": 6, "disagree": 0}, "mean_difference": -0.183, "mean_absolute_difference_as_percent_of_the_mean_size": 14.2, "mean_absolute_difference_in_changes_between_members_as_percent_of_their_mean_size": 16.9}, "HSE06 against r²SCAN+rVV10": {"on_each_member's_sign": {"agree": 3, "disagree": 1}, "on_each_pair's_order": {"agree": 5, "disagree": 1}, "mean_difference": -0.753, "mean_absolute_difference_as_percent_of_the_mean_size": 58.4, "mean_absolute_difference_in_changes_between_members_as_percent_of_their_mean_size": 80.3}}}]}